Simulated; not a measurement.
{"formula": "V4O5F7", "space_group": "P1", "property": "band gap", "method": {"name": "HSE06, without phonons or spin–orbit coupling", "program": "dft", "known_error": "In our tests on seven magnetic oxides of Ti or V, HSE06's gap was 0.9 to 2.2 eV wider than the measured one."}, "notes": ["Whether the gap is direct is judged in the zone of the magnetic cell, which is twice as large as the crystal's primitive cell and folds its bands.", "Excitations within a partly filled d shell can absorb light far below this gap.", "The remaining notes are on the crystal's structure and ground state.", "r²SCAN+U can choose the wrong magnetic order, or give one to a crystal that really has none.", "A U can give moments to a compound with one d electron that really has none, as it does the metal SrVO₃, and VO₂, whose ions really pair."], "structure": {"cell": {"a": 5.267, "b": 5.145, "c": 8.827, "alpha": 90.4, "beta": 106.15, "gamma": 118.83}, "sites": [["V", "1a", 0, 0, 0], ["V", "1a", -0.0049, 0.5227, 0.4942], ["V", "1a", 0.4493, 0.2273, 0.7436], ["V", "1a", 0.5204, 0.7647, 0.253], ["O", "1a", 0.2218, 0.9328, 0.6012], ["O", "1a", 0.2103, 0.5543, 0.3889], ["O", "1a", 0.2318, 0.0634, 0.8962], ["O", "1a", 0.7074, 0.9488, 0.1346], ["O", "1a", 0.7146, 0.6032, 0.3435], ["F", "1a", 0.2035, 0.4269, 0.0981], ["F", "1a", 0.2235, 0.9232, 0.1876], ["F", "1a", 0.2217, 0.4343, 0.684], ["F", "1a", 0.7257, 0.4729, 0.6373], ["F", "1a", 0.7094, 0.0847, 0.4292], ["F", "1a", 0.724, 0.0825, 0.84], ["F", "1a", 0.727, 0.5807, 0.9286]], "relaxed_in": "r²SCAN+U (U = 1 eV on V)", "starting_structure": "a calculated one from the Alexandria database"}, "values": {"band_gap_eV": 2.84, "gap_type": "indirect, but nearly direct", "least_direct_gap_eV": 2.87, "sizes_of_the_largest_moments_within_atomic_spheres_μB": {"V": 0.78, "O": 0.13}}, "ground_state": {"method": "r²SCAN+U", "program": "dft", "energy_above_hull_meV_per_atom": 10, "band_gap_eV": 1.5, "magnetic_order": "antiferromagnetic"}, "run_times": {"this_property": ["HSE06 single point with band energies (32 atoms, 16 k-points, bands at 3 k-points, spin-polarised): 17 min on 16 vCPUs (AMD EPYC)."]}}